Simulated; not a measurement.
{"formula": "Sr3CaMn3TiO12", "space_group": "Pma2", "property": "altermagnetism and spin splitting", "method": {"name": "r²SCAN+U (U = 1.7 eV on Mn and 1.4 eV on Ti)", "program": "dft", "known_error": "Its classing of a given order agreed with a second analysis for all 137 antiferromagnets in our tests, and r²SCAN overstated the largest splitting by 40% in the one metal that we set against photoemission (Yang et al., arXiv:2405.12575)."}, "notes": ["These values belong to the calculated collinear order, which may well not be the real one, and another order would have others.", "The remaining notes are on the crystal's structure and ground state.", "In our tests on oxides, the gap in r²SCAN with a U missed measured ones by 0.5 eV on average, and was about as often too wide as too narrow.", "r²SCAN+U can choose the wrong magnetic order, or give one to a crystal that really has none."], "values": {"is_altermagnet": true, "largest_spin_moment_within_a_sphere_μB": 2.53, "wave_type": "d", "mean_splitting_in_the_top_1_eV_of_filled_states_eV": 0.01, "mean_splitting_in_the_bottom_1_eV_of_empty_states_eV": 0.004, "largest_splitting_in_those_filled_states_eV": 0.098, "is_clearly_below_other_sorts_of_order": false, "best_other_order_less_best_altermagnet_meV_per_magnetic_atom": 0.9}, "structure": {"cell": {"a": 7.605, "b": 7.594, "c": 7.659}, "sites": [["Sr", "2c", 0.25, 0.2474, 0.0007], ["Sr", "2c", 0.25, 0.2471, 0.4941], ["Sr", "2c", 0.25, 0.7518, 0], ["Ca", "2c", 0.25, 0.7543, 0.492], ["Mn", "2a", 0, 0, 0.2487], ["Mn", "2a", 0, 0, 0.7451], ["Mn", "2b", 0, 0.5, 0.2482], ["Ti", "2b", 0, 0.5, 0.7441], ["O", "2a", 0, 0, 0.4965], ["O", "2a", 0, 0, 0.9983], ["O", "2b", 0, 0.5, 0.0017], ["O", "2b", 0, 0.5, 0.4925], ["O", "2c", 0.25, 0.53, 0.7406], ["O", "2c", 0.25, 0.478, 0.2476], ["O", "2c", 0.25, 0.9642, 0.7392], ["O", "2c", 0.25, 1.0204, 0.2483], ["O", "4d", -0.0285, 0.7549, 0.7475], ["O", "4d", 0.0257, 0.7507, 0.254]], "relaxed_in": "r²SCAN+U (U = 1.7 eV on Mn and 1.4 eV on Ti)", "starting_structure": "a calculated one from the Materials Project"}, "ground_state": {"method": "r²SCAN+U", "program": "dft", "energy_above_hull_meV_per_atom": 35, "magnetic_order": "antiferromagnetic"}, "notes_on_the_results": {"notes": ["In the calculated order, spins are opposed in all of the Mn1–Mn3 pairs at 3.80 Å and in all of the Mn1–Mn2 pairs at 3.80 Å. An element's sites are numbered as they come in the structure. The real crystal's pattern can be another.", "It is an altermagnet, of d-wave type. No translation or inversion takes one spin's atoms to the other's, but a mirror does. So the two spins' bands are split, with a sign that changes across two surfaces through Γ. Of the orders that were searched, the best that isn't an altermagnet lies within 1 meV per Mn of it, which is too close to rank. That compares the best order of each sort on the structure and k-points of the search's rougher runs, and so leaves out what each gains by relaxing. An order that alternates from cell to cell is no altermagnet. For each of the 7 distinct ways to double the cell, the one that is most like this order was also run, with no atom moved from this order's own relaxed structure. The lowest of those, which alternates across the (010) planes, lies 2.1 meV per Mn higher. The energy that is given for the best other order counts the lowest of the doubled cells too.", "The splittings leave out spin–orbit coupling, and are between each band and the same band of the other spin at its k-point. A mean splitting is over a mesh of 251 k-points that is skewed to keep off the planes where symmetry allows no splitting. The largest splitting found in the top 1 eV of the filled states is 0.098 eV, between −0.84 and −0.74 eV from the valence top, at a point near k = (0.16, 0.22, 0.1). Bands are paired in order of energy, which understates a splitting where they cross. Here k is in the reciprocal axes of the conventional cell."]}, "run_times": {"this_property": ["r²SCAN+U single point with band energies (40 atoms, 96 k-points, bands at 125 k-points, spin-polarised): 2.6 min on 16 vCPUs (AMD EPYC).", "r²SCAN+U single point, 8 runs (spin-polarised): from 32 s (40 atoms, 64 k-points) to 2.5 min (80 atoms, 32 k-points) on 16 vCPUs, summing to 8.6 min.", "Together these used 3.0 vCPU-hours."]}}